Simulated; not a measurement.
{"formula": "LiSH", "space_group": "Ama2", "property": "relaxed structure and formation energy", "method": {"name": "r²SCAN", "program": "dft", "known_error": "On compounds other than oxides and halides in our tests, it missed measured formation enthalpies by 0.06 eV per atom and volumes by 1.6% on average. Its competing phases and elements may have used any of our builds. Put on one zero, their energies agreed within 0.13 meV per atom in nine of ten, but about one magnetic run in fifty ended in another state."}, "notes": ["A learned potential took the relaxation's first steps, and DFT finished it. No distortion of lower symmetry was looked for, except any that an order of spins or orbitals brings, so the crystal may be unstable against one.", "The hull is built from a list of measured and predicted phases of these elements, in the same method. Most of those were relaxed by a learned potential and then loosely by DFT, which in a few left the potential's cell as it was.", "The formation energy leaves out zero-point energy, which matters with so much hydrogen.", "The formation energy is relative to bcc Li, H₂ molecules and orthorhombic S₈.", "The gap in r²SCAN is typically 20 to 30% too narrow, by our tests."], "structure": {"cell": {"a": 6.114, "b": 5.604, "c": 5.508}, "sites": [["Li", "4a", 0, 0, 0], ["H", "4b", 0.25, 0.0712, 0.4415], ["S", "4b", 0.25, 0.2368, 0.265]], "relaxed_in": "r²SCAN", "before_relaxation": {"source": "a calculated one from the Alexandria database", "space_group": "Ama2", "cell": {"a": 6.183, "b": 5.644, "c": 5.524}, "sites": [["Li", "4a", 0, 0, 0], ["H", "4b", 0.25, 0.073, 0.4426], ["S", "4b", 0.25, 0.2375, 0.2649]]}}, "values": {"formation_energy_eV_per_atom": -0.87, "energy_above_hull_meV_per_atom": 0, "cohesive_energy_eV_per_atom": 3.16, "band_gap_eV": 3.95, "gap_is_direct": true, "least_direct_gap_eV": 3.95, "density_g_per_cm3": 1.41, "volume_Å3_per_atom": 15.73, "magnetic_order": "none", "dimensions_of_bonding": 3, "is_polar": true, "nearest_neighbours_Å": {"H–S": 1.34, "Li–S": 2.49}, "neighbours": {"Li": "4 S (2 at 2.49 and 2 at 2.50 Å) [LiS₄ tetrahedron, angles 104 to 117°]", "H": "1 S at 1.34 Å, facing 1 S at 2.59 Å (S–H···S 177°)", "S": "1 H at 1.34 Å and 4 Li (2 at 2.49 and 2 at 2.50 Å)"}, "shortest_distances_of_other_pairs_Å": {"Li–Li": 3.06}, "lowest_mixture_of_other_formulas": [{"formula": "H2S", "space_group": "Pbcm", "share_of_atoms": 0.5, "formation_energy_eV_per_atom": -0.171, "structure_is_from": "the Materials Project"}, {"formula": "Li2S", "space_group": "Fm-3m", "share_of_atoms": 0.5, "formation_energy_eV_per_atom": -1.511, "structure_is_from": "the Materials Project"}], "energy_above_that_mixture_meV_per_atom": -29}, "measured": ["Measured on LiHS (P42/mmc): density 1.38 g/cm³.", "Measured on LiHS (phase not stated): formation enthalpy -254.4 kJ/mol.", "Measured on LiHS (phase not stated): formation enthalpy -254.4 kJ/mol, or -0.8789 eV/atom.", "Measured: volume 15.90 Å³/atom (diffraction)."], "notes_on_the_results": {"notes": ["Through its 4 S, Li shares edges with 2 Li, and corners with 8 Li (Li–S–Li 104 to 175°).", "Another structure of this formula, one from the Materials Project in space group P4_2/mbc, is level with the crystal, and has nearly the same volume.", "The relaxed crystal is itself among the listed phases, one from the Materials Project, and the Materials Project or the COD lists a sample in its space group.", "No moments survive from a start with parallel spins.", "The band gap is direct, at Γ."]}, "run_times": {"relaxation_and_ground_state": ["The learned potential PET-MAD, first guess at the structure, which DFT may not use (6 atoms): 12 s on 4 vCPUs (AMD EPYC).", "r²SCAN single point, 2 runs (6 atoms): 6 s (108 k-points, spin-polarised) and 7 s (392 k-points) on 4 vCPUs.", "r²SCAN relaxation (6 atoms, 108 k-points, 4 steps): 8 s on 4 vCPUs (AMD EPYC).", "r²SCAN single point with band energies, 2 runs (6 atoms, 96 k-points): 6 s (bands at 4 k-points) and 11 s (bands at 111 k-points) on 4 vCPUs.", "Together these used 3.3 vCPU-minutes."]}}